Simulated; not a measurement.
{"formula": "BaS3", "space_group": "Aea2", "property": "phonon spectrum", "method": {"name": "harmonic phonons by finite displacements in r²SCAN+rVV10", "program": "The DFT code for the forces and phonopy 4.13 for the interpolation, with our own scripts for the force constants and sums", "known_error": "In our tests of r²SCAN on insulators without moments, the highest optical frequency at Γ, without any longitudinal shift, was typically 1.3% from the measured one (91 crystals) and the entropy at 298 K 1.2% (62), with nine in ten within about 6 and 4%, but one soft polar mode was 30% too low."}, "notes": ["The force constants are from frozen waves at 6 distinct wavevectors, on a superlattice that is at least 11 Å across.", "The LO–TO splitting is from Born charges and ε∞ found by perturbation theory with r²SCAN.", "The optical frequencies at Γ are without the shift of the longitudinal modes.", "The sums over the modes are given whether or not the crystal survives to each temperature, and leave out anharmonicity and thermal expansion.", "An instability between the calculated wavevectors could be missed, as could a weak one to a uniform strain.", "The Debye temperature is that of a Debye spectrum with the same mean frequency, and can lie far from the usual one, which rests on the sound waves.", "The dispersion's lines are in the reciprocal axes of the conventional cell, and run from Γ up to the wave that doubles the primitive cell. A point with * is interpolated, which is least sure for the lowest branches, and can make a real mode imaginary. At ζ = 0 the longitudinal modes have their shift for that direction.", "Wavevectors q are in the reciprocal axes of the conventional cell.", "The remaining notes are on the crystal's structure and ground state.", "The gap in r²SCAN+rVV10 is typically 20 to 30% too narrow, by our tests."], "structure": {"cell": {"a": 6.95, "b": 8.625, "c": 7.421}, "sites": [["Ba", "4a", 0, 0, 0], ["S", "4a", 0, 0, 0.4691], ["S", "8b", 0.1279, 0.1644, 0.6352]], "relaxed_in": "r²SCAN+rVV10", "starting_structure": "a calculated one from the Alexandria database"}, "values": {"has_imaginary_modes": false, "highest_frequency_cm-1": 478, "optical_frequencies_at_gamma_cm-1": [46, 63, 73, 77, 90, 104, 109, 121, 122, 161, 172, 180, 183, 196, 197, 244, 256, 469, 472, 473, 477], "highest_longitudinal_frequency_at_gamma_cm-1": 478, "frequencies_at_zone_boundary_cm-1": {"q = (1/2, 0, 0)": [34, 34, 44, 44, 71, 71, 79, 79, 108, 108, 123, 123, 168, 168, 189, 189, 199, 199, 250, 250, 472, 472, 475, 475], "q = (1/2, 1/2, 1/2)": [36, 36, 52, 52, 76, 76, 100, 100, 109, 109, 120, 120, 167, 167, 186, 186, 194, 194, 252, 252, 472, 472, 473, 473], "q = (0, 0, 1)": [36, 37, 39, 61, 72, 88, 97, 100, 104, 107, 123, 128, 160, 161, 178, 183, 184, 198, 250, 258, 469, 470, 472, 476], "q = (1/2, 0, 1)": [40, 40, 72, 72, 83, 83, 88, 88, 104, 104, 124, 124, 162, 162, 185, 185, 188, 188, 254, 254, 470, 470, 473, 473], "q = (0, 1/2, 1/2)": [47, 47, 53, 53, 77, 77, 87, 87, 104, 104, 123, 123, 166, 166, 184, 184, 197, 197, 252, 252, 471, 471, 475, 475]}, "dispersion_cm-1": {"(ζ, 0, 0)": {"ζ = 0": [0, 0, 0, 53, 63, 76, 77, 90, 104, 121, 122, 125, 161, 174, 180, 183, 197, 218, 244, 256, 469, 472, 475, 477], "ζ = 1/8*": [8, 12, 22, 52, 61, 76, 77, 90, 104, 121, 123, 123, 161, 173, 182, 184, 196, 217, 245, 255, 469, 472, 475, 476], "ζ = 1/4*": [17, 24, 42, 50, 55, 76, 77, 88, 105, 117, 122, 123, 163, 172, 184, 187, 195, 212, 246, 254, 470, 473, 474, 476], "ζ = 3/8*": [26, 32, 47, 48, 60, 74, 77, 84, 106, 112, 122, 124, 165, 170, 187, 190, 194, 206, 248, 252, 470, 473, 474, 475], "ζ = 1/2": [34, 34, 44, 44, 71, 71, 79, 79, 108, 108, 123, 123, 168, 168, 189, 189, 199, 199, 250, 250, 472, 472, 475, 475]}, "(0, ζ, 0)": {"ζ = 0": [0, 0, 0, 46, 63, 73, 77, 98, 107, 109, 121, 122, 161, 172, 180, 183, 196, 221, 244, 256, 472, 473, 477, 478], "ζ = 1/4*": [16, 19, 35, 54, 67, 73, 75, 95, 106, 108, 122, 123, 159, 170, 181, 183, 195, 217, 244, 256, 472, 473, 475, 478], "ζ = 1/2*": [28, 35, 56, 57, 70, 80, 82, 89, 105, 106, 125, 126, 157, 165, 181, 183, 192, 209, 245, 257, 471, 473, 473, 478], "ζ = 3/4*": [36, 39, 44, 59, 77, 85, 93, 94, 104, 105, 125, 128, 158, 162, 180, 182, 187, 201, 249, 257, 470, 470, 472, 477], "ζ = 1": [36, 37, 39, 61, 72, 88, 97, 100, 104, 107, 123, 128, 160, 161, 178, 183, 184, 198, 250, 258, 469, 470, 472, 476]}, "(0, 0, ζ)": {"ζ = 0": [0, 0, 0, 46, 63, 73, 77, 90, 104, 109, 122, 148, 161, 172, 183, 185, 196, 197, 244, 264, 469, 472, 473, 477], "ζ = 1/4*": [12, 14, 42, 51, 65, 75, 78, 91, 104, 107, 120, 143, 161, 173, 182, 184, 196, 196, 247, 263, 469, 472, 474, 476], "ζ = 1/2*": [25, 26, 61, 62, 68, 76, 89, 94, 104, 104, 119, 131, 162, 171, 181, 184, 192, 196, 252, 259, 470, 470, 474, 476], "ζ = 3/4*": [33, 35, 49, 63, 70, 90, 97, 99, 103, 104, 121, 125, 161, 165, 179, 183, 187, 197, 253, 256, 469, 470, 472, 476], "ζ = 1": [36, 37, 39, 61, 72, 88, 97, 100, 104, 107, 123, 128, 160, 161, 178, 183, 184, 198, 250, 258, 469, 470, 472, 476]}}, "density_of_states": {"bin_width_cm-1": 25, "percent_of_modes": [1, 9, 10, 13, 15, 2, 8, 15, 1, 2, 7, 0, 0, 0, 0, 0, 0, 0, 14, 2]}, "mean_frequency_cm-1": 186, "mean_frequency_by_element_cm-1": {"Ba": 83, "S": 220}, "debye_temperature_of_the_mean_frequency_K": 356, "widest_gap_cm-1": 205, "branch_groups": [{"branches": 12, "range_cm-1": [0, 148], "kinetic_energy_percent": {"S": 56, "Ba": 44}}, {"branches": 6, "range_cm-1": [157, 221], "kinetic_energy_percent": {"S": 89, "Ba": 11}}, {"branches": 2, "range_cm-1": [244, 264], "kinetic_energy_percent": {"S": 98}}, {"branches": 4, "range_cm-1": [469, 478], "kinetic_energy_percent": {"S": 100}}], "zero_point_energy_meV_per_atom": 34.5, "vibrational_free_energy_meV_per_atom": {"50 K": 33, "100 K": 28, "200 K": 6, "298 K": -27, "600 K": -168, "1000 K": -415}, "vibrational_entropy_J_per_K_mol_atoms": {"50 K": 6.0, "100 K": 14.6, "200 K": 27.4, "298 K": 36.1, "600 K": 52.7, "1000 K": 65.2}, "isochoric_heat_capacity_J_per_K_mol_atoms": {"50 K": 9.1, "100 K": 15.6, "200 K": 20.8, "298 K": 22.7, "600 K": 24.3, "1000 K": 24.7}, "isochoric_specific_heat_at_298_K_J_per_g_K": 0.389, "mean_on_site_force_constant_N_per_m": {"Ba": 75, "S": 132}, "rms_displacement_along_one_axis_at_298_K_Å": {"Ba": 0.147, "S": 0.156}, "rms_displacement_along_one_axis_at_0_K_Å": {"Ba": 0.045, "S": 0.063}, "rms_displacement_by_axis_at_298_K_Å": {"Ba": {"a": 0.16, "b": 0.144, "c": 0.138}, "S": {"a": 0.165, "b": 0.152, "c": 0.15}}}, "ground_state": {"method": "r²SCAN+rVV10", "program": "dft", "energy_above_hull_meV_per_atom": 54, "magnetic_order": "none"}, "notes_on_the_results": {"notes": ["The zone's boundary is listed only where a wave doubles the cell. The softest mode there has 66% of its kinetic energy on Ba and 34% on S. Ba moves furthest.", "The remaining notes are on the crystal's structure and ground state.", "The crystal lies 54 meV per atom above another structure of this formula, one from the Materials Project in space group P-42_1m."]}, "run_times": {"this_property": ["r²SCAN+rVV10 single point (8 atoms, 128 k-points): 23 s on 4 vCPUs (Intel Xeon).", "r²SCAN+rVV10 single point, 57 runs: from 6 s (8 atoms, 128 k-points) to 28 s (16 atoms, 64 k-points) on 16 vCPUs, summing to 12 min.", "r²SCAN DFPT permittivity and Born charges with their ground state (8 atoms, 108 k-points, further k-points of its own for the field's response): 27 s on 16 vCPUs (Intel Xeon).", "phonopy, phonon spectrum and thermal properties from given force constants (8 atoms): 2 s on 4 vCPUs (AMD EPYC).", "phonopy, phonon density of states from given force constants (8 atoms): 1 s on 4 vCPUs (AMD EPYC).", "phonopy, phonon dispersion from given force constants (8 atoms): 1 s on 4 vCPUs (AMD EPYC).", "Together these used 3.2 vCPU-hours."]}}